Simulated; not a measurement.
{"material": "amorphous Hf₅₈Zr₄₂ oxide", "family": "amorphous high-κ oxides", "design": {"base": "Hf", "second": "Zr", "second_percent": 42, "third": null, "third_percent": 0, "fourth": null, "fourth_percent": 0, "nitrogen": 0}, "nominal_atomic_percent": {"Hf": 19.33, "O": 66.67, "Zr": 14.0}, "method": "One cell of this glass, which learned potentials quenched from the melt and DFT then relaxed. One cell's values scatter about the glass's. Springs kept the hot anions from pairing. So fast a quench leaves more disorder than a real glass has, and the composition may really crystallise or unmix. VASP then calculated the cells in r²SCAN+rVV10 at one k-point, without spin. A cell counts as relaxed if no force is over 0.15 eV/Å. A learned potential proposes how the ions follow a strain or a field, and directions in which it slides are pinned. That can leave one cell's modulus a fifth too high. The moduli are Voigt's averages, an upper bound. Neighbours are counted within 1.32 times the cation's usual distance to its three nearest anions, and their means are over the cations. The mean bond length averages each kind of bond's median. The formation energy is from the elements' crystals and molecules, whose runs had their own cutoff and k-meshes, with no correction. The electrons' responses are plain r²SCAN's. The spectrum is of independent electrons on a finer mesh, with the empty bands raised by HSE06's shift. Tauc's line is fitted where α is 30,000 to 200,000 per cm, and no gap is given where it ends well below the cells' lowest transitions. The index is at 633 nm, from ε∞ in a finite field, with that spectrum's dispersion.", "check_against_measurements": {"summary": "Against measurements on dense films and bulk glasses of oxides and oxynitrides, this method's mean error, and its root-mean-square error in a change, were: density 1% low and 5% (45 cases); Young's modulus 18% low and 21% (29 cases); index 1% high and 3% (34 cases); dielectric constant κ 3% low and 37% (76 cases); Tauc gap 13% low and 23% (31 cases, and 1 with no value). Over amorphous materials of all sorts, they were 1% high and 2% for 50 bond lengths, and 1% high and 13% for 53 coordination numbers. No formation energy or thermal conductivity was compared.", "properties": {"density": {"bar": "met", "least_change_taken_as_resolved": "12%"}, "Young's modulus": {"bar": "missed, with an error in a change of 21% (23% among films), against a bar of 11% and 64% for predicting no change", "least_change_taken_as_resolved": "26%"}, "refractive index": {"bar": "missed, with an error in a change of 4.1% among films, against a bar of 3.5% and 19% for predicting no change", "least_change_taken_as_resolved": "7%"}, "dielectric constant κ": {"bar": "missed, with an error in a change of 37% (45% among films), against a bar of 15% and 90% for predicting no change", "least_change_taken_as_resolved": "57%"}, "Tauc gap": {"bar": "missed, with an error in a change of 23%, against a bar of 9% and 39% for predicting no change", "least_change_taken_as_resolved": "26%"}, "mean bond length": {"bar": "missed, with an error in a change of 2.7% among films, against a bar of 2% and 22% for predicting no change", "least_change_taken_as_resolved": "4%"}, "mean coordination number": {"bar": "missed, with an error in a change of 13% (15% among films), against a bar of 10% and 69% for predicting no change", "least_change_taken_as_resolved": "17%"}}}, "known_limit": "In the comparison with measurements, five of nine films with much La or Zr had a calculated κ of 1.6 to 1.8 times the measured one, though two of LaLuO₃ had a third too little. So a rise in κ that comes from adding either may not be real.", "atoms_in_the_cell": {"Hf": 19, "O": 66, "Zr": 14}, "density_g_per_cm3": 7.749, "youngs_modulus_gpa": 159.428, "mean_coordination": 6.515, "mean_bond_length_angstrom": 2.123, "formation_energy_ev_per_atom": -3.712, "static_dielectric_constant": 19.881, "refractive_index": 2.129, "tauc_gap_ev": 5.28, "bulk_modulus_gpa": 142.417, "shear_modulus_gpa": 60.692, "electronic_dielectric_constant": 4.393, "hse06_gap_between_levels_at_gamma_ev": 5.097, "failures": [], "structure_from_the_learned_potential": {"cubic_cell_side_angstrom": 10.721, "positions_angstrom": {"Hf": [[1.312, 8.901, 7.953], [7.939, 5.318, 5.896], [4.559, 1.529, 4.602], [8.855, 0.578, 9.434], [5.073, 9.647, 6.986], [10.664, 0.588, 5.823], [1.999, 9.411, 3.26], [3.081, 1.713, 1.68], [10.476, 8.675, 0.052], [2.888, 7.623, 0.106], [3.838, 6.837, 7.724], [6.596, 5.31, 9.418], [1.986, 4.274, 5.207], [1.795, 5.307, 2.064], [5.035, 3.973, 6.759], [4.899, 4.432, 1.826], [6.34, 8.371, 10.092], [10.317, 7.362, 4.838], [4.691, 6.624, 4.517]], "O": [[9.661, 2.15, 10.551], [4.388, 1.055, 0.442], [0.1, 7.557, 7.006], [3.259, 8.845, 7.534], [5.999, 5.271, 5.431], [3.441, 0.286, 3.222], [1.424, 0.028, 7.063], [8.966, 8.311, 3.547], [9.348, 4.507, 7.244], [3.822, 8.376, 3.876], [9.465, 10.351, 0.485], [8.491, 7.177, 6.137], [3.176, 5.375, 3.643], [1.821, 4.053, 7.34], [6.634, 3.11, 2.462], [9.104, 7.494, 0.997], [6.159, 2.47, 5.438], [4.166, 2.831, 2.985], [1.116, 3.758, 3.471], [1.299, 8.328, 4.675], [5.32, 10.149, 8.935], [4.805, 5.183, 8.407], [7.834, 9.458, 9.335], [5.058, 7.711, 6.296], [8.452, 0.197, 3.188], [3.568, 2.967, 5.677], [0.323, 4.598, 9.541], [4.48, 2.4, 8.107], [5.857, 3.862, 0.093], [0.389, 5.477, 5.553], [0.265, 6.225, 3.114], [6.054, 0.232, 3.939], [5.777, 5.907, 2.837], [4.501, 7.615, 9.592], [8.609, 3.558, 4.91], [8.488, 5.061, 1.741], [9.661, 9.438, 5.853], [1.91, 1.866, 9.233], [2.027, 6.781, 8.534], [9.199, 2.492, 2.492], [1.057, 2.28, 5.748], [3.576, 5.962, 1.104], [8.579, 5.912, 4.045], [6.407, 8.208, 3.857], [9.859, 7.074, 9.265], [7.103, 7.104, 8.526], [7.301, 1.454, 8.29], [4.032, 0.414, 6.169], [0.107, 4.317, 1.285], [2.678, 3.58, 0.971], [7.213, 1.333, 0.043], [8.329, 4.444, 9.972], [6.405, 8.894, 1.32], [6.942, 4.113, 7.533], [3.394, 8.959, 1.489], [1.143, 1.395, 1.315], [1.062, 6.788, 0.622], [10.188, 9.662, 8.754], [0.606, 9.35, 1.835], [7.067, 9.53, 6.608], [3.556, 5.595, 6.09], [8.625, 1.098, 5.535], [9.862, 1.488, 7.801], [6.67, 6.551, 0.301], [0.605, 0.188, 3.908], [1.633, 9.015, 9.944]], "Zr": [[0.397, 5.513, 7.733], [7.618, 1.988, 3.862], [7.903, 9.583, 4.712], [7.639, 7.023, 2.392], [2.422, 1.941, 7.349], [0.837, 2.905, 10.503], [7.892, 3.09, 0.796], [9.851, 4.43, 3.28], [5.106, 9.45, 2.724], [8.394, 2.573, 7.012], [9.769, 5.697, 0.133], [8.759, 8.333, 7.788], [10.201, 0.485, 2.15], [5.526, 1.349, 9.537]]}}, "structure_relaxed_by_dft": {"cubic_cell_side_angstrom": 10.705, "positions_angstrom": {"Hf": [[1.303, 8.892, 7.947], [7.919, 5.324, 5.889], [4.547, 1.523, 4.592], [8.849, 0.587, 9.424], [5.051, 9.631, 6.978], [10.643, 0.592, 5.819], [1.998, 9.386, 3.259], [3.07, 1.695, 1.678], [10.467, 8.67, 0.061], [2.884, 7.593, 0.073], [3.815, 6.814, 7.696], [6.582, 5.295, 9.398], [1.98, 4.259, 5.197], [1.797, 5.301, 2.049], [5.026, 3.961, 6.739], [4.877, 4.408, 1.829], [6.34, 8.36, 10.064], [10.298, 7.35, 4.826], [4.69, 6.616, 4.5]], "O": [[9.642, 2.165, 10.53], [4.406, 1.02, 0.474], [0.1, 7.546, 6.989], [3.243, 8.824, 7.5], [5.986, 5.264, 5.413], [3.426, 0.282, 3.22], [1.418, 0.031, 7.057], [8.957, 8.297, 3.538], [9.333, 4.52, 7.242], [3.816, 8.371, 3.882], [9.461, 10.35, 0.481], [8.468, 7.189, 6.108], [3.189, 5.347, 3.616], [1.824, 4.05, 7.335], [6.609, 3.11, 2.464], [9.084, 7.493, 0.991], [6.144, 2.471, 5.431], [4.15, 2.808, 2.987], [1.119, 3.747, 3.457], [1.302, 8.307, 4.679], [5.324, 10.132, 8.923], [4.8, 5.177, 8.379], [7.83, 9.455, 9.317], [5.059, 7.689, 6.295], [8.43, 0.189, 3.183], [3.559, 2.959, 5.665], [0.325, 4.596, 9.53], [4.481, 2.399, 8.095], [5.848, 3.842, 0.084], [0.377, 5.461, 5.537], [0.262, 6.216, 3.103], [6.042, 0.232, 3.943], [5.764, 5.892, 2.824], [4.508, 7.603, 9.55], [8.59, 3.557, 4.919], [8.471, 5.051, 1.738], [9.654, 9.43, 5.844], [1.924, 1.855, 9.232], [2.019, 6.783, 8.558], [9.18, 2.486, 2.498], [1.057, 2.283, 5.743], [3.574, 5.948, 1.081], [8.566, 5.905, 4.038], [6.384, 8.193, 3.844], [9.86, 7.076, 9.254], [7.109, 7.093, 8.51], [7.296, 1.485, 8.297], [4.014, 0.418, 6.171], [0.11, 4.309, 1.285], [2.69, 3.571, 0.971], [7.207, 1.322, 0.056], [8.317, 4.439, 9.951], [6.386, 8.881, 1.302], [6.935, 4.12, 7.513], [3.365, 8.91, 1.501], [1.129, 1.407, 1.324], [1.06, 6.782, 0.629], [10.178, 9.658, 8.738], [0.593, 9.331, 1.843], [7.047, 9.525, 6.598], [3.538, 5.585, 6.062], [8.62, 1.101, 5.523], [9.852, 1.482, 7.788], [6.664, 6.531, 0.296], [0.616, 0.188, 3.911], [1.636, 9.01, 9.934]], "Zr": [[0.398, 5.509, 7.726], [7.601, 1.984, 3.86], [7.881, 9.56, 4.709], [7.625, 7.0, 2.382], [2.428, 1.926, 7.339], [0.837, 2.902, 10.49], [7.878, 3.089, 0.793], [9.842, 4.419, 3.285], [5.092, 9.44, 2.704], [8.389, 2.586, 7.004], [9.754, 5.697, 0.135], [8.749, 8.33, 7.773], [10.184, 0.475, 2.167], [5.522, 1.356, 9.537]]}}, "run_times": ["melt and quench on the learned potential PET-MAD-S 1.6, 6 runs (99 to 102 atoms): 8,574 to 9,291 s each on 4 vCPUs (AMD EPYC).", "r²SCAN+rVV10 relaxation in VASP, 6 runs (99 to 102 atoms): 286 to 552 s each on 16 vCPUs (AMD EPYC, Intel Xeon).", "r²SCAN response to a field in VASP, 4 runs (99 to 102 atoms): 1,905 to 2,438 s each on 16 vCPUs (AMD EPYC).", "r²SCAN+rVV10 force constants in VASP, 4 runs (99 to 102 atoms): 473 to 1,172 s each on 16 vCPUs (AMD EPYC, Intel Xeon).", "r²SCAN+rVV10 elastic constants in VASP, 6 runs (99 to 102 atoms): 878 to 1,940 s each on 16 vCPUs (AMD EPYC, Intel Xeon).", "HSE06 levels in VASP, 4 runs (99 to 102 atoms): 222 to 443 s each on 16 vCPUs (AMD EPYC).", "r²SCAN optical spectrum in VASP, 4 runs (99 to 102 atoms): 551 to 805 s each on 16 vCPUs (AMD EPYC, Intel Xeon)."]}